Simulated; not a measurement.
{"capacitor": "A film of polar (Pca2₁) Hf₀.₅Zr₀.₅O₂ (001), 10 cation planes thick, at the polar bulk's lattice, between W(110) electrodes", "model": "It's a periodic stack at 0 K, which starts as one domain with abrupt, coherent interfaces, though the search may move their outermost anions. One slab of the electrode joins the film's top to the next image's bottom, which shorts the capacitor. The cell's area is 79.2 Å², each plane has 6 of the film's cations, and the electrodes are strained onto it. The alloy is one ordered arrangement, with the same composition in every layer, so its gap can differ from a random alloy's. Unless a change is named, the film starts stoichiometric, with each face ending in half of a plane of O, one for each outermost cation. Polarisation is counted from the cubic fluorite's, with every O kept between its two planes of cations.", "method": "Plane-wave PAW DFT in VASP 6.6.1 at 520 eV, with 2 irreducible k-points, Gaussian smearing of 0.15 eV and no spin. For each face the learned potential PET-MAD proposed structures, from a basin-hopping search of the registry and the outermost atoms' places, at one orientation of the electrode. Where it found several low ones, they were ranked by three DFT steps each, in a film of 6 cation planes whose middle was held as in the bulk. The whole stack's atoms and its third cell vector were then relaxed in r²SCAN+rVV10, with PET-MAD proposing the steps. Every other method is a single point on that structure. A barrier is the distance from the Fermi level to the film's band edge, extrapolated to its outermost cations along the straight line of the electrostatic potential at its middle's atoms, whose slope is the field. In a polar (001) fluorite that line is fitted with a tail from each face, which falls to 31% a plane, so its field is the one that the middle would have without the faces' distortions. r²SCAN+rVV10's edges are those of a crystal that repeats the film's middle, on a Γ-centred mesh and without spin–orbit coupling. Each other method's edges are those, moved by its difference from r²SCAN+rVV10 in the bulk. r²SCAN+rVV10, PBEsol, LDA and RPBE, whose gaps are too small, are each self-consistent in the whole stack, as is TASK, whose gap is wider. The values with HSE06's edges keep r²SCAN+rVV10's potential and Fermi level in the stack. The polarisation is the Berry phase of the crystal that repeats the middle, and the displacement field adds the electrons' response to the film's field, by PBEsol's optical permittivity. A layer's offset is null where it lacks a fifth or more of the bulk's anions. A contact is a pair within 1.2 times the sum of its covalent radii, and isn't a bond where anions lie between two metals.", "known_errors": "These ideal interfaces miss our marks against measured ones, which are rough, oxidised and full of defects. Our 52 barriers with HSE06's edges are a mean of 0.6 eV (28%) off, counting three that we couldn't calculate as wholly wrong, and their changes between electrodes 0.47 eV (94%), with 71% of signs right. In GaN the Fermi level always came out too near the valence band, by up to 1.2 eV. In our own tests, HSE06 in the whole stack differed from its edges alone by a mean of 0.15 eV, and by up to 0.7 (25%). An electrode twice as thick moved two stacks' barriers by up to 0.07 eV (3%), and Quantum ESPRESSO matched VASP's PBEsol barriers to a mean of 0.01 eV (under 1%). The barriers' changes on switching also miss our mark. Eight are a mean of 0.7 eV (130%) from measured ones, which is worse than guessing no change. SrRuO₃'s screening length on BaTiO₃ is 2.1 and 3.4 times two measured ones. An electrode twice as thick moved two stacks' changes by 0.05 eV (14 and 10%). Faces of nearly the same energy can have very different barriers, and the search can miss a lower one. Between HfO₂, Hf₀.₅Zr₀.₅O₂ and ZrO₂ on one electrode, beyond the usual shift between those films, 30% of the barriers differed by over 0.25 eV (14% of their mean), and the worst by 2.5 eV, which can reverse the change on switching. So such a difference may come from the face that was found, and not from the film or electrode.", "numerical_checks": "The relaxation took 4 DFT points, and left a largest force of 0.059 eV/Å. With the faces' tails fitted, r²SCAN+rVV10's voltage across the film, as the top's barrier less the bottom's, is 0.49 V, where a plain line gives 0.37. A single point with spin ended with no moment over 0.05 µB. A finer k-mesh moves PBEsol's barriers by up to 0.017 eV (0.4% of its gap), and the voltage across the film from 0.445 to 0.440 V (by 1%).", "the_film's_bulk": {"lattice": "stress-free", "atoms_in_its_cell": 12, "that_cell's_r²SCAN+rVV10_edges_A": [5.245, 5.035, 5.057], "angles_deg": [90.0, 90.0, 90.0], "gaps_eV": {"r²SCAN+rVV10": 4.59, "PBEsol": 4.03, "LDA": 3.97, "RPBE": 4.14, "TASK": 5.33, "HSE06": 5.75}, "the_polar_phase's_r²SCAN+rVV10_polarisation_across_the_film_uC_per_cm2": 54.7, "its_PBEsol_optical_permittivity": 5.22}, "the_electrodes": {"crystal": "bcc W", "face": "W(110)", "r²SCAN+rVV10_bulk_a_b_c_A": [3.153, 3.153, 3.153], "principal_strains_to_fit_the_film_percent": [2.1, 0.3], "atomic_planes": 5, "atoms_in_its_first_plane": {"W": 11}}, "on_switching": {"about": "The downward state is the upward one inverted. Each polarity has its own lowest interfaces, so these include any change in their bonding or registry, which a real electrode may not follow. The effective screening length is ε₀ times the barrier's change over the displacement field's, and is negative where that bonding outweighs the imperfect screening.", "either_electrode": {"electron_barrier_with_the_polarisation_pointing_away_less_towards_it_eV": {"r²SCAN+rVV10": -0.49, "PBEsol": -0.45, "LDA": -0.44, "RPBE": -0.46, "TASK": -0.53, "the_methods_agree_in_sign": "yes", "PBEsol_on_a_finer_k-mesh": -0.44}, "r²SCAN+rVV10_effective_screening_length_A": -0.037}}, "polarised_upwards": {"outcome": "It stays polar, with 105% of the bulk's polarisation across its middle.", "between_the_outermost_cation_planes_A": 22.66, "barriers_at_the_bottom_and_top_eV": {"HSE06's edges on r²SCAN+rVV10's line-up": {"for_electrons": [1.93, 2.42], "for_holes": [3.84, 3.35]}, "r²SCAN+rVV10": {"for_electrons": [1.51, 2.0], "for_holes": [3.1, 2.61]}, "PBEsol": {"for_electrons": [1.26, 1.7], "for_holes": [2.78, 2.34]}, "LDA": {"for_electrons": [1.2, 1.64], "for_holes": [2.78, 2.35]}, "RPBE": {"for_electrons": [1.32, 1.78], "for_holes": [2.83, 2.37]}, "TASK": {"for_electrons": [1.82, 2.35], "for_holes": [3.52, 2.99]}, "PBEsol_on_a_finer_k-mesh": {"for_electrons": [1.28, 1.72], "for_holes": [2.76, 2.32]}}, "upward_field_in_the_film_MV_per_cm": {"r²SCAN+rVV10": 2.2, "PBEsol": 2.0, "LDA": 1.9, "RPBE": 2.0, "TASK": 2.3}, "r²SCAN+rVV10_in_the_middle": {"upward_polarisation_of_its_structure_at_no_field_uC_per_cm2": 57.6, "upward_displacement_field_uC_per_cm2": 58.6, "strain_across_the_film_percent": -0.1}, "r²SCAN+rVV10_cation_planes_from_the_bottom": {"height_A": [0.0, 2.5, 5.03, 7.56, 10.09, 12.61, 15.14, 17.66, 20.17, 22.66], "cations'_offset_above_their_layer's_anions_A": [null, 0.29, 0.3, 0.3, 0.3, 0.3, 0.31, 0.31, 0.31, null], "that_offset_in_the_bulk_A": [0.29, 0.29, 0.29, 0.29, 0.29, 0.29, 0.29, 0.29, 0.29, 0.29], "states_at_the_Fermi_level_per_eV_and_cation": [0.1, 0.0055, 0.00028, 2e-05, 1.7e-06, 3.6e-06, 5.3e-05, 0.00064, 0.0087, 0.22], "cations'_mean_Bader_charge_e": [2.44, 2.67, 2.67, 2.67, 2.67, 2.67, 2.67, 2.67, 2.66, 2.29]}, "r²SCAN+rVV10_interfaces": {"bottom": {"outermost_cations_to_the_electrode's_first_plane_A": 2.8, "that_plane's_buckling_A": 0.23, "outermost_non-metals'_heights_beyond_those_cations_A": {"O": [1.14, 1.21, 1.22, 1.38, 1.39, 1.49]}, "contacts_from_the_film_to_the_electrode": [{"pair": "O–W", "per_nm2": 18.9, "shortest_and_mean_A": [2.06, 2.17]}, {"pair": "Zr–W", "per_nm2": 13.9, "shortest_and_mean_A": [2.94, 3.41]}, {"pair": "Hf–W", "per_nm2": 15.1, "shortest_and_mean_A": [2.95, 3.52]}], "Bader_charge_of_the_electrode's_nearer_half_e_per_nm2": 3.27, "outermost_non-metals'_mean_Bader_charges_e": {"O": -1.26}, "search": "PET-MAD relaxed 192 structures, and DFT tried 4. In J/m² over the chosen one they had 0.00, 0.04, 0.20, 0.16 in r²SCAN+rVV10, roughly, and 0.00, 0.04, 0.13, 0.14 on PET-MAD."}, "top": {"outermost_cations_to_the_electrode's_first_plane_A": 2.56, "that_plane's_buckling_A": 0.32, "outermost_non-metals'_heights_beyond_those_cations_A": {"O": [0.32, 0.36, 0.42, 0.45, 0.52, 0.91]}, "contacts_from_the_film_to_the_electrode": [{"pair": "O–W", "per_nm2": 8.8, "shortest_and_mean_A": [2.02, 2.09]}, {"pair": "Zr–W", "per_nm2": 15.1, "shortest_and_mean_A": [2.82, 3.26]}, {"pair": "Hf–W", "per_nm2": 15.1, "shortest_and_mean_A": [2.85, 3.3]}], "Bader_charge_of_the_electrode's_nearer_half_e_per_nm2": -0.05, "outermost_non-metals'_mean_Bader_charges_e": {"O": -1.26}, "search": "PET-MAD relaxed 192 structures, and DFT tried 4. In J/m² over the chosen one they had 0.00, 0.08, 0.11, 0.12 in r²SCAN+rVV10, roughly, and 0.00, 0.07, 0.09, 0.11 on PET-MAD."}}, "r²SCAN+rVV10_structure": {"formula": "O120Hf30Zr30W55", "cell_A": [[5.245, 0.0, 0.0], [0.005, 15.105, 0.0], [-0.36, 3.613, 36.811]], "only_these_atoms_are_printed": "those from 0.7 Å inside the outermost cations' planes to 3.7 Å outside", "atoms_x_y_z_A": "W 3.40 3.06 -2.92; W 0.64 4.57 -2.91; W 2.12 11.35 -2.91; W 3.89 0.49 -2.86; W 4.95 10.04 -2.85; W 0.98 1.78 -2.74; W 1.54 14.25 -2.74; W 2.46 8.51 -2.74; W 2.98 5.82 -2.72; W 0.02 7.14 -2.71; W 4.41 12.67 -2.69; O 1.36 9.98 -1.49; O 4.21 8.72 -1.39; O 3.36 14.20 -1.38; O 0.67 3.35 -1.22; O 3.28 4.24 -1.21; O 0.58 13.37 -1.14; Zr 2.43 12.66 -0.05; Hf 5.03 4.90 -0.04; Zr 2.40 2.60 -0.03; Hf 5.07 15.04 -0.01; Zr 2.53 7.53 0.03; Hf 5.10 10.02 0.10; O 0.76 6.61 0.62; O 3.38 10.99 0.66; O 3.38 0.93 0.68; Hf 0.02 7.52 22.61; Zr 2.76 10.16 22.64; Hf 0.12 2.64 22.65; Zr 2.70 4.95 22.65; Hf 0.17 12.71 22.66; Zr 2.83 14.85 22.74; O 2.12 12.09 22.98; O 4.74 10.83 23.02; O 0.77 5.68 23.09; O 3.34 6.83 23.11; O 4.12 1.19 23.18; O 1.48 1.27 23.57; W 2.13 12.30 25.07; W 0.73 5.37 25.08; W 4.90 10.82 25.08; W 3.21 6.83 25.13; W 1.34 2.67 25.23; W 4.07 1.28 25.23; W 1.54 15.00 25.25; W 3.66 4.02 25.26; W 4.46 13.64 25.26; W 2.59 9.52 25.39; W 0.27 8.17 25.39"}}, "run_times": ["r²SCAN+rVV10 relaxation of the film's bulk crystal in VASP (12 atoms): 974 s on 32 vCPUs (AMD EPYC).", "r²SCAN+rVV10, PBEsol, LDA, RPBE, TASK band edges of the film's bulk crystal in VASP (12 atoms): 110 s on 32 vCPUs (AMD EPYC).", "HSE06 band edges of the film's bulk crystal in VASP (12 atoms): 2,856 s on 32 vCPUs (AMD EPYC).", "r²SCAN+rVV10 Berry phases and PBEsol optical permittivity of the film's bulk crystal in VASP (12 atoms): 1,084 s on 32 vCPUs (AMD EPYC).", "r²SCAN+rVV10 relaxation of an electrode's bulk crystal in VASP (2 atoms): 181 s on 16 vCPUs (AMD EPYC).", "search for an interface's structure with the learned potential PET-MAD, 2 runs (127 atoms): 578 to 656 s each on 32 vCPUs (Intel Xeon).", "first relaxation of a capacitor with the learned potential PET-MAD, 8 runs (163 to 235 atoms): 20 to 67 s each on 8 vCPUs (AMD EPYC).", "r²SCAN+rVV10 relaxation of a capacitor in VASP, with steps from PET-MAD, 8 runs (163 to 235 atoms): 1,349 to 7,192 s each on 32 vCPUs (AMD EPYC, Intel Xeon).", "r²SCAN+rVV10 single point of a capacitor in VASP, with Bader charges by critic2 (235 atoms): 3,124 s on 32 vCPUs (Intel Xeon).", "PBEsol, LDA, RPBE single points of a capacitor in VASP (235 atoms): 2,335 s on 32 vCPUs (AMD EPYC).", "PBEsol single point of a capacitor in VASP (235 atoms): 1,952 s on 32 vCPUs (AMD EPYC).", "r²SCAN+rVV10 single point of a capacitor with spin in VASP (235 atoms): 5,395 s on 32 vCPUs (Intel Xeon).", "TASK single point of a capacitor in VASP (235 atoms): 2,476 s on 32 vCPUs (AMD EPYC).", "r²SCAN+rVV10 band edges and Berry phase of a crystal that repeats the film's middle in VASP (12 atoms): 73 s on 32 vCPUs (Intel Xeon)."]}